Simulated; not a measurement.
{"formula": "CaMgAu2Sb2", "space_group": "Pm", "property": "orbital make-up of the electronic states", "method": {"name": "r²SCAN, with Löwdin's projections of the states", "program": "our DFT code", "known_error": "In our tests on 61 crystals, our DFT code and VASP agreed within 0.05 eV on a centre and 1 point on a share nine times in ten, but another choice of orbitals often changes a share by 10 to 60% of itself, and typically moves a centre by 0.1 eV, or by 0.3 for an early metal's d and 0.7 for a metal's p."}, "notes": ["Our DFT code projects the states on free atoms' orbitals, made orthogonal by Löwdin's method, and our own script averages over energy, so counts and shares are approximate.", "A shell's centre is the mean energy of the middle 80% of its filled states, over all its element's atoms, and its marks are the means around their 10% and 90% points. Its count includes its share of the bonds, so a formally empty shell has one too.", "Energies are from the Fermi level, and states are counted down to −12 eV, or −17 for Sb 5s and Sb 5p. A shell may have gaps between its marks, so its centre is a mean and needn't be a level. Weight in a distant band can pull a mark far out, and the centre too.", "Densities of states are of both spins, and are converged to about 5%, except beside narrow peaks and in dips. Those at the Fermi level are averaged over about 0.1 eV, so beside a steep edge they take in its tail.", "The empty d shell of Ca is projected on for the shares, and not for the counts.", "The d shell of Ca is wide enough to take in part of the neighbours' states, so its weight at the Fermi level can be too high.", "These states are calculated without spin–orbit coupling, which would split Au 5d and Sb 5p."], "caution": "Some of these results are doubtful; see the notes after them.", "structure": {"cell": {"a": 9.394, "b": 4.68, "c": 14.032, "beta": 109.18}, "sites": [["Ca", "1a", 0, 0, 0], ["Ca", "1a", 0.2491, 0, 0.4975], ["Ca", "1a", 0.507, 0, 0.9969], ["Ca", "1b", 0.1249, 0.5, 0.7411], ["Mg", "1a", 0.7461, 0, 0.4923], ["Mg", "1b", 0.3761, 0.5, 0.2471], ["Mg", "1b", 0.6455, 0.5, 0.7481], ["Mg", "1b", 0.8765, 0.5, 0.2513], ["Au", "1a", 0.1909, 0, 0.8736], ["Au", "1a", 0.4437, 0, 0.3657], ["Au", "1a", 0.6878, 0, 0.859], ["Au", "1a", 0.9247, 0, 0.3684], ["Au", "1b", 0.0707, 0.5, 0.138], ["Au", "1b", 0.3494, 0.5, 0.6326], ["Au", "1b", 0.5714, 0.5, 0.134], ["Au", "1b", 0.7997, 0.5, 0.609], ["Sb", "1a", 0.1265, 0, 0.2518], ["Sb", "1a", 0.381, 0, 0.7471], ["Sb", "1a", 0.6263, 0, 0.2467], ["Sb", "1a", 0.8743, 0, 0.7389], ["Sb", "1b", 0.2533, 0.5, 0.0016], ["Sb", "1b", 0.4997, 0.5, 0.4898], ["Sb", "1b", 0.7538, 0.5, 0.9971], ["Sb", "1b", 0.9968, 0.5, 0.4929]], "relaxed_in": "r²SCAN", "starting_structure": "a calculated one from the Open Quantum Materials Database"}, "values": {"filled_shells": {"Au 5d": {"electrons_per_atom": 9.7, "centre_eV": -5.83, "lower_mark_eV": -6.6, "upper_mark_eV": -4.6}, "Sb 5s": {"electrons_per_atom": 1.8, "centre_eV": -10.22, "lower_mark_eV": -11.3, "upper_mark_eV": -4.6}, "Sb 5p": {"electrons_per_atom": 4.2, "centre_eV": -3.6, "lower_mark_eV": -6.7, "upper_mark_eV": -1.4}}, "states_at_the_fermi_level_per_eV_per_atom": 0.054, "mean_states_per_eV_per_atom_in_ranges_from_the_fermi_level": {"−1.5 to 0 eV": 0.15, "−0.3 to 0 eV": 0.032, "0 to 0.3 eV": 0.15, "0 to 1.5 eV": 0.44}, "shares_at_the_fermi_level_percent": {"Sb 5p": 28, "Sb 5s": 9, "Ca 3d": 8, "Au 5d": 8, "the rest": 48}, "states_at_the_fermi_level_per_eV_per_atom_of_its_element": {"Ca 3d": 0.025, "Au 5d": 0.012, "Sb 5s": 0.014, "Sb 5p": 0.044}}, "ground_state": {"method": "r²SCAN", "program": "our DFT code", "energy_above_hull_meV_per_atom": 11, "magnetic_order": "none"}, "notes_on_the_results": {"notes": ["Within 1.5 eV of the Fermi level the density of states, per eV and atom and averaged over about 0.1 eV, is highest (0.60) at +1.10 eV. Within 1.5 eV of the Fermi level it is lowest (0.030) at −0.10 eV.", "The rest of the states lies in shells that aren't named, such as most elements' outer s, or in no orbital, as between the atoms. At the Fermi level it is so large that the named shells are a poor description. Most metals' empty p shells aren't projected on, so their neighbours' counts and shares take in part of that weight."]}, "run_times": {"this_property": ["Our DFT code, r²SCAN single point with density of states, 2 runs (24 atoms, 96 k-points, 560-point k-mesh for the density of states): 8.4 to 10 min each on 16 vCPUs (Intel Xeon).", "Of these, the runs added for the analysis of the shells (methods run: r²SCAN) used 2.2 vCPU-hours.", "Of these, the runs added for the analysis of the Fermi level (methods run: r²SCAN) used 2.7 vCPU-hours.", "A calculation may also rest on runs that weren't added for it."]}}